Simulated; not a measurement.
{"formula": "MnRuRhGa", "space_group": "F-43m", "property": "magnetic moments under pressure", "method": {"name": "r²SCAN, from cells of slightly less and more volume with the shape and atoms relaxed, at 0 K", "program": "dft", "known_error": "In our tests of r²SCAN on three strongly magnetic metals, the net moment's fall with pressure was within 12% of the measured one in two of them, but three times too small in YFe₂, and in 29 crystals whose d ln m/d ln V was 1 or more, another meta-GGA found no magnetic order in half, and typically differed by a factor of two in the rest."}, "notes": ["The remaining notes are on the crystal's structure and ground state.", "r²SCAN can give a metal moments that are too large, or that the real one lacks, and can choose the wrong order."], "caution": "The crystal's structure or ground state is in some doubt; see the notes after the results.", "structure": {"cell": {"a": 5.995}, "sites": [["Mn", "4a", 0, 0, 0], ["Ru", "4c", 0.25, 0.25, 0.25], ["Rh", "4d", 0.75, 0.75, 0.75], ["Ga", "4b", 0.5, 0.5, 0.5]], "relaxed_in": "r²SCAN", "starting_structure": "a calculated one from the Alexandria database"}, "values": {"log_moment_slope_with_log_volume": 0.71, "hydrostatic_bulk_modulus_GPa": 211}, "ground_state": {"method": "r²SCAN", "program": "dft", "energy_above_hull_meV_per_atom": 11, "magnetic_order": "antiferromagnetic"}, "notes_on_the_results": {"notes": ["With 2% less and more volume (steps of 0.02 in ln V), and the shape and atoms relaxed, in the same magnetic order, the pressure changes by +4.42 and −4.00 GPa, which is a bulk modulus of 211 GPa.", "The integral of the spin density's size, which is 1.07 μB per atom, changes by −1.43% when squeezed and by +1.43% when stretched, so d ln m/d ln V is 0.71.", "The remaining notes are on the crystal's structure and ground state.", "In its magnetic order, a distortion shifts atoms by up to 0.01 Å, which is averaged out in the structure that is given."]}, "run_times": {"this_property": ["r²SCAN relaxation in a fixed cell, 5 runs (8 atoms, 864 k-points, spin-polarised): from 8 s (1 step) to 21 s (2 steps) on 16 vCPUs, summing to 62 s."]}}